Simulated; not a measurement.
{"formula": "Cu3GeSe2S2", "space_group": "C2", "property": "optical response and colour of a metal", "method": {"name": "r²SCAN", "program": "dft", "known_error": "In our tests on 21 metals, its reflectance near 633 nm missed the measured one by 4 percentage points in the median, but by 19 to 28 in copper, TiN and AuAl₂, and in an earlier test by 38 in VN."}, "notes": ["The spectrum is that of independent particles, without local fields or spin–orbit coupling. The free electrons' damping isn't calculated, but taken as 0.1 eV. The transitions between bands are smeared by 0.1 eV, and their lifetimes, which would smooth peaks and dips, are left out.", "A reflectance is a flat surface's at normal incidence, and the colour is that of its mirror reflection in daylight. They and ε are means over polarisations. The film is free-standing and has that mean ε, and the sunlight is AM1.5G. The sphere is far smaller than the wavelength, and a value for a range is a mean over photon energy. The dip is the lowest clear local minimum from 390 to 750 nm, and its place is only rough.", "r²SCAN puts the filled d bands of Cu too high, so any transitions from them begin too low, in a true metal by some tenths of an eV.", "The lowest plasmon is taken as the first energy at which ε₁ rises through zero with an ε₂ under 2, or under 5 if that zero is sharp. The strongest peak of energy loss can lie far higher."], "values": {"unscreened_plasma_energy_of_free_electrons_eV": 2.92, "polarisation_of_plasmon_and_onset": "none, as they are those of the mean ε", "lowest_plasmon_eV": 1.26, "interband_onset_eV": null, "width_of_clear_window_above_plasmon_eV": 0.0, "reflectance_percent": {"450 nm": 22, "550 nm": 24, "633 nm": 25, "650 nm": 24}, "permittivity_at_633_nm": {"ε1": 6.5, "ε2": 4.5}, "dip_in_reflectance": {"wavelength_nm": 490, "reflectance_percent": 20}, "interband_ε2": {"0.5 eV": 21, "0.75 eV": 6.3, "1 eV": 3.1, "1.25 eV": 1.5, "1.5 eV": 1.1, "2 eV": 4.6, "3 eV": 4.1, "5 eV": 6.7}, "colour_CIELAB": {"L*": 56, "a*": 3, "b*": 3, "C*": 4}, "sunlight_absorbed_by_an_opaque_piece_percent": 69, "daylight_through_a_10_nm_film_percent": 62, "width_of_hyperbolic_range_eV": 0.0, "absorption_of_a_small_sphere_in_water_um2_per_um3": {"400 to 700 nm": 9.8, "700 to 1350 nm": 14}, "mean_interband_ε2_from_800_to_2500_nm": 5.0}, "structure": {"cell": {"a": 12.03, "b": 5.366, "c": 5.38, "beta": 116.36}, "sites": [["Cu", "2a", 0, 0, 0], ["Cu", "4c", 0.25, 0.0214, 0.7228], ["Ge", "2b", 0, 0.5313, 0.5], ["Se", "4c", 0.1286, 0.2697, 0.88], ["S", "4c", 0.1237, 0.7695, 0.3757]], "relaxed_in": "r²SCAN", "starting_structure": "a calculated one from the Open Quantum Materials Database"}, "ground_state": {"method": "r²SCAN", "program": "dft", "energy_above_hull_meV_per_atom": 4, "magnetic_order": "none"}, "notes_on_the_results": {"notes": ["With the transitions between bands, the lowest plasmon lies at 1.26 eV, where the mean ε₁ rises through zero and ε₂, with the free electrons' part, is 1.9.", "Up to 8 eV, the mean ε₂ of the transitions between bands has local peaks of 4.9 at 2.1 eV, 8.0 at 4.3 eV and 8.6 at 7.5 eV. It is already over 1 at 0.3 eV, the lowest energy that is looked at, so no onset is given. It is over 1 at the plasmon, so no clear window, in which it would stay under 1, opens there.", "At 633 nm, depending on the polarisation, the reflectance runs from 23 to 28%, a contrast of 6 points by the unrounded values.", "Between 0.5 and 5 eV, a small sphere of it in water absorbs with its most prominent peak at 1.09 eV, where its cross-section for each volume is 36 μm² per μm³ and ε is −2.4 + 2.4i for the polarisation that absorbs most. The sphere's plasmon needs ε₁ near −3.5 and a small ε₂.", "From 7.57 eV to 7.86 eV, ε₁ is negative for one polarisation and positive for another, and that is the widest of several such stretches. But to count as hyperbolic it has to be larger in size than ε₂ in both, and no such range is 0.05 eV wide. Within that stretch it comes nearest at 7.65 eV, where ε is −1.1 + 9.4i at 56° from c and 1.0 + 8.1i at 30° from a."]}, "run_times": {"this_property": ["r²SCAN single point with independent-particle optics (8 atoms, 384 k-points, 104 bands, k·p interpolation between the k-points): 2.2 min on 4 vCPUs (AMD EPYC)."]}}